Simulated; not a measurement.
{"formula": "RhPt6Au", "space_group": "P4/mmm", "property": "magnetic ground state among collinear orders", "method": {"name": "r²SCAN", "program": "dft", "known_error": "On metals with no moment on V to Ni or in an f shell in our tests, it told rightly whether a magnet has a net moment or is an antiferromagnet in 4 of 7, gave moments to 7 of 18 that have no magnetic order, and made weak magnets' moments several times too large. Its competing phases and elements may have used any of our builds. Put on one zero, their energies agreed within 0.13 meV per atom in nine of ten, but about one magnetic run in fifty ended in another state."}, "notes": ["The moments are spins alone, and a site's is that within a sphere whose radius is about 0.4 of its atom's shortest bond.", "A label such as Pt1 counts that element's sites, in the structure's order.", "The values with spin–orbit coupling rest on a further run, with no atom moved and the spins started along c. All the others leave it out.", "The magnetic orders were compared without spin–orbit coupling, which is strong on Rh, and can change which is lowest.", "r²SCAN can give a metal moments that are too large, or that the real one lacks, and can choose the wrong order."], "caution": "Some of these results are doubtful; see the notes after them.", "structure": {"cell": {"a": 3.953, "c": 7.9}, "sites": [["Rh", "1a", 0, 0, 0], ["Pt", "1c", 0.5, 0.5, 0], ["Pt", "1d", 0.5, 0.5, 0.5], ["Pt", "4i", 0, 0.5, 0.2428], ["Au", "1b", 0, 0, 0.5]], "relaxed_in": "r²SCAN", "starting_structure": "a calculated one from the Alexandria database"}, "values": {"magnetic_order": "ferromagnetic", "kind_of_order_is_decided_in_this_method": true, "net_moment_μB_per_formula_unit": 3.37, "magnetisation_T": 0.32, "site_moments_μB": {"Rh": 1.25, "Pt1": 0.41, "Pt2": 0.27, "Pt3": 0.38, "Au": 0.04}, "spin_polarisation_at_fermi_level_percent": -18, "with_spin_orbit": {"sizes_of_spin_moments_μB": {"Rh": 0.95, "Pt": 0.25}, "net_spin_moment_μB_per_formula_unit": 2.4}, "without_it_on_the_same_k_points": {"sizes_of_spin_moments_μB": {"Rh": 1.17, "Pt": 0.33}, "net_spin_moment_μB_per_formula_unit": 3.1}, "list_of_orders": [{"order": "parallel spins", "energy_meV_per_magnetic_atom": 0}, {"order": "spins opposed in none of the Rh–Rh pairs at 3.95 Å and half at 7.92 Å", "energy_meV_per_magnetic_atom": 12.5}, {"order": "spins opposed in none of the Rh–Rh pairs at 3.95 Å and all at 7.92 Å", "energy_meV_per_magnetic_atom": 24}, {"order": "spins opposed in half of the Rh–Rh pairs at 3.95 Å and all at 7.92 Å (0.9 μB on Rh)", "energy_meV_per_magnetic_atom": 84}, {"order": "spins opposed in all of the Rh–Rh pairs at 3.95 Å and all at 7.92 Å (0.7 μB on Rh)", "energy_meV_per_magnetic_atom": 110}]}, "ground_state": {"method": "r²SCAN", "program": "dft", "energy_above_hull_meV_per_atom": 25}, "notes_on_the_results": {"notes": ["By their coarse meshes of k-points, the list's energies can be several meV off.", "The polarisation is averaged over about 0.1 eV, and is negative since it favours the minority spin.", "This is the lowest state found from nine collinear starts. The list's distances and energies, per Rh, are from rougher runs with fewer k-points, on the structure relaxed from parallel spins. With the two compared states relaxed and with the full k-points, the best other state of short period (spins opposed in none of the pairs at 3.95 Å and all at 7.92 Å) lies 38 meV per Rh higher. An order that turns over less often, as with two layers up and two down, or unevenly, as with one spin in four, lies closer to parallel spins, at +24 meV per Rh with the full k-points, but isn't counted as the best other state. The list leaves out further states, from +120 up."]}}